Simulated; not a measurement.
{"formula": "YbPd2SiP", "space_group": "I4mm", "property": "relaxed structure and formation energy", "method": {"name": "r²SCAN", "program": "dft", "known_error": "On compounds other than oxides and halides in our tests, it missed measured formation enthalpies by 0.06 eV per atom and volumes by 1.6% on average. Its competing phases and elements may have used any of our builds. Put on one zero, their energies agreed within 0.13 meV per atom in nine of ten, but about one magnetic run in fifty ended in another state."}, "notes": ["A learned potential took the relaxation's first steps, and DFT finished it. No distortion of lower symmetry was looked for, except any that an order of spins or orbitals brings, so the crystal may be unstable against one.", "The values with spin–orbit coupling rest on a further run, with no atom moved. All the others leave it out.", "The hull is built from a list of measured and predicted phases of these elements, in the same method. Most of those were relaxed by a learned potential and then loosely by DFT, which in a few left the potential's cell as it was.", "In our tests the cohesive energies of 22 transition metals missed by 0.4 eV per atom on average, and a compound carries its elements' errors in proportion.", "The states at the Fermi level are averaged over about 0.1 eV.", "Our list of phases has no other structure of this formula, so none was compared.", "r²SCAN binds trivalent Yb too weakly, by about 0.6 eV for each Yb atom beyond its usual error, and divalent YbCl₂ by 0.4, in our tests against measurement. It also puts Yb's filled 4f levels too high, which narrows the gap of a compound of divalent Yb or closes it."], "caution": "Some of these results are doubtful; see the notes after them.", "values": {"formation_energy_eV_per_atom": -0.976, "energy_above_hull_meV_per_atom": 9, "cohesive_energy_eV_per_atom": 4.63, "band_gap_eV": 0.0, "states_at_fermi_level_per_eV_per_atom": 0.63, "unenhanced_sommerfeld_coefficient_mJ_per_K2_per_mol_of_atoms": 1.49, "density_g_per_cm3": 8.9, "volume_Å3_per_atom": 16.6, "magnetic_order": "none", "formation_energy_with_spin_orbit_eV_per_atom": -0.982, "band_gap_with_spin_orbit_eV": 0.0, "states_at_fermi_level_with_spin_orbit_per_eV_per_atom": 1.12, "dimensions_of_bonding": 3, "is_polar": true, "nearest_neighbours_Å": {"Si–P": 2.22, "Pd–Si": 2.43, "Yb–P": 3.07}, "neighbours": {"Yb": "4 P at 3.07 Å, 4 Si at 3.12 Å and 8 Pd (4 at 3.21 and 4 at 3.22 Å)", "Pd": "2 Si at 2.43 Å, 2 P at 2.50 Å, 4 Pd at 2.89 Å and 4 Yb (2 at 3.21 and 2 at 3.22 Å)", "Si": "1 P at 2.22 Å, 4 Pd at 2.43 Å and 4 Yb at 3.12 Å", "P": "1 Si at 2.22 Å, 4 Pd at 2.50 Å and 4 Yb at 3.07 Å"}, "lowest_mixture_of_other_formulas": [{"formula": "Pd2Si", "space_group": "P-62m", "share_of_atoms": 0.6, "formation_energy_eV_per_atom": -0.683, "structure_is_from": "the Materials Project"}, {"formula": "YbP", "space_group": "Fm-3m", "share_of_atoms": 0.4, "formation_energy_eV_per_atom": -1.438, "structure_is_from": "the Materials Project"}], "energy_above_that_mixture_meV_per_atom": 9}, "structure": {"cell": {"a": 4.084, "c": 9.95}, "sites": [["Yb", "2a", 0, 0, 0], ["Pd", "4b", 0, 0.5, 0.2493], ["Si", "2a", 0, 0, 0.3811], ["P", "2a", 0, 0, 0.6043]], "relaxed_in": "r²SCAN", "before_relaxation": {"source": "a calculated one from the Open Quantum Materials Database", "space_group": "I4mm", "cell": {"a": 4.167, "c": 9.799}, "sites": [["Yb", "2a", 0, 0, 0], ["Pd", "4b", 0, 0.5, 0.2486], ["Si", "2a", 0, 0, 0.3803], ["P", "2a", 0, 0, 0.6077]]}}, "notes_on_the_results": {"notes": ["Through its 4 P, Yb shares edges with 4 Yb, and corners with 4 Yb (Yb–P–Yb 140°). That count leaves out Pd and Si.", "The formation energy is relative to fcc Yb, fcc Pd (ferromagnetic in r²SCAN, unlike the real metal; the moments lower that metal by about 10 meV per Pd atom), diamond Si and black P (measured enthalpies usually start from red P or else from white P, which lies higher).", "This is the lowest state found from six collinear starts. With the full k-points, and relaxed only where that promised a gain, this state lies 0.3 meV per Yb below parallel spins.", "Spin–orbit coupling's change in the states at the Fermi level is so large that it may come from a sharp peak in the density of states, and is then unreliable."]}, "run_times": {"relaxation_and_ground_state": ["The learned potential PET-MAD, first guess at the structure, which DFT may not use (5 atoms): 11 s on 4 vCPUs (AMD EPYC).", "r²SCAN single point, 15 runs: from 7 s (5 atoms, 432 k-points, light settings) to 83 s (10 atoms, 216 k-points, spin-polarised, light settings) on 4 vCPUs (Intel Xeon), summing to 6.9 min.", "r²SCAN single point, 2 runs (10 atoms, spin-polarised): 27 s (256 k-points, light settings) and 27 s (576 k-points) on 16 vCPUs (Intel Xeon).", "r²SCAN relaxation, 2 runs (5 atoms, 512 k-points, spin-polarised, 7 steps): 20 to 21 s each on 16 vCPUs (Intel Xeon).", "r²SCAN single point (5 atoms, 400 k-points, spin-polarised, light settings): 35 s on 4 vCPUs (Intel Xeon).", "r²SCAN single point with band energies (5 atoms, 512 k-points, bands at 284 k-points): 23 s on 4 vCPUs (Intel Xeon).", "r²SCAN single point with density of states (5 atoms, 243 k-points, 1,944-point k-mesh for the density of states): 18 s on 4 vCPUs (Intel Xeon).", "r²SCAN+SOC single point with density of states (5 atoms, 243 k-points, 1,944-point k-mesh for the density of states): 21 s on 16 vCPUs (Intel Xeon).", "Together these used 64 vCPU-minutes."]}}